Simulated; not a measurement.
{"formula": "MgVP2O7", "space_group": "C2", "property": "altermagnetism and spin splitting", "method": {"name": "r²SCAN+U (U = 1 eV on V)", "program": "dft", "known_error": "Its classing of a given order agreed with a second analysis for all 137 antiferromagnets in our tests, so it is as sure as the calculated order and structure."}, "notes": ["The remaining notes are on the crystal's structure and ground state.", "In our tests on oxides, the gap in r²SCAN with a U missed measured ones by 0.5 eV on average, and was about as often too wide as too narrow.", "r²SCAN+U can choose the wrong magnetic order, or give one to a crystal that really has none."], "caution": "The crystal's structure or ground state is in some doubt; see the notes after the results.", "structure": {"cell": {"a": 6.501, "b": 8.413, "c": 4.5, "beta": 102.06}, "sites": [["Mg", "2a", 0, 0, 0], ["V", "2a", 0, 0.3747, 0], ["P", "4c", 0.2202, 0.6866, 0.4085], ["O", "2b", 0, 0.6782, 0.5], ["O", "4c", 0.1249, 0.1854, 0.2869], ["O", "4c", 0.223, 0.8391, 0.2255], ["O", "4c", 0.2371, 0.5378, 0.2231]], "relaxed_in": "r²SCAN+U (U = 1 eV on V)", "starting_structure": "a calculated one from the Open Quantum Materials Database"}, "values": {"is_altermagnet": false, "largest_spin_moment_within_a_sphere_μB": 2.27}, "ground_state": {"method": "r²SCAN+U", "program": "dft", "energy_above_hull_meV_per_atom": 19, "magnetic_order": "antiferromagnetic"}, "notes_on_the_results": {"notes": ["In the calculated order, spins are opposed in all of the V–V pairs at 4.50 Å and in all at 5.32 Å. The real crystal's pattern can be another.", "It isn't an altermagnet, since a translation takes one spin's atoms to the other's, which makes the two spins' bands the same at every k-point. None of the orders that were searched is one.", "The remaining notes are on the crystal's structure and ground state.", "Another structure of this formula, one from the Materials Project in space group P2_1/c, lies 10 meV per atom below the crystal."]}}